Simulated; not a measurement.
{"formula": "Sr6Zn5In", "space_group": "Cmmm", "property": "plasma frequency and Fermi velocity", "method": {"name": "r²SCAN", "program": "The DFT code and BoltzTraP2 26.3.1", "known_error": "In our tests on 28 metals, its plasma frequencies missed the measured ones by 13% in the median and were mostly too high, most of all in the magnets Fe and FeSn, at 1.7 and 2.6 times the measured."}, "notes": ["BoltzTraP2 interpolated the bands from 4632 irreducible k-points. The sums over the Fermi surface are at 300 K, without spin–orbit coupling. The plasma frequency is Drude's, unscreened. All electrons are taken to have one mean free path λ, which isn't calculated. Correlations that make electrons heavier are left out."], "values": {"plasma_frequency_eV": 3.68, "rms_fermi_velocity_1e5_m_per_s": 4.85, "resistivity_times_mean_free_path_1e-16_ohm_m2": 19.6, "lowest_plasma_frequency_eV": 3.48, "highest_plasma_frequency_eV": 3.81, "resistivity_times_mean_free_path_along_best_axis_1e-16_ohm_m2": 17.7, "resistivity_times_mean_free_path_along_worst_axis_1e-16_ohm_m2": 22.0}, "structure": {"cell": {"a": 5.512, "b": 16.554, "c": 7.921}, "sites": [["Sr", "4k", 0, 0, 0.2417], ["Sr", "8n", 0, 0.3311, 0.2468], ["Zn", "2b", 0.5, 0, 0], ["Zn", "4i", 0, 0.1672, 0], ["Zn", "4j", 0, 0.1602, 0.5], ["In", "2c", 0.5, 0, 0.5]], "relaxed_in": "r²SCAN", "starting_structure": "a calculated one from the Alexandria database"}, "ground_state": {"method": "r²SCAN", "program": "dft", "energy_above_hull_meV_per_atom": 46, "magnetic_order": "none"}, "notes_on_the_results": {"notes": ["The plasma frequency is 3.81 eV along c, 3.74 along b and 3.48 along a, with a root mean square of 3.68. On their own k-mesh, these sums have 0.66 states per eV and atom at the Fermi level.", "The resistivity times λ is 17.7 × 10⁻¹⁶ Ω m² along c, 19.7 along b and 22.0 along a, with a harmonic mean of 19.6."]}, "run_times": {"this_property": ["r²SCAN single point with band energies, 13 runs (12 atoms, 144 k-points): from 13 s (bands at 108 k-points) to 95 s (bands at 1,734 k-points) on 16 vCPUs, summing to 9.2 min.", "BoltzTraP2, band interpolation and Boltzmann transport, 5 runs (12 atoms): from 4 s (10 bands, 45 irreducible k-points) to 30 s (10 bands, 1,734 irreducible k-points) on 4 vCPUs (Intel Xeon), summing to 54 s.", "BoltzTraP2, band interpolation and Boltzmann transport (12 atoms, 10 bands, 4,632 irreducible k-points): 97 s on 32 vCPUs (AMD EPYC).", "Together these used 3.4 vCPU-hours."]}}